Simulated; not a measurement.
{"series": "Wet etching by H₃PO₄, with 3 further water molecules: Si–NH₂, with NH₂ or F on the centre", "what_changes": "the number of F groups on the centre", "about": "These values are gathered from the members' own records, and the series may have further members that aren't given here. A pair of members is compared in the methods that have both. The methods disagree on it if two put it in opposite orders, each by more than any stated margin, and it's otherwise too close to tell if one is within that margin. Signs are counted likewise. A percentage is null where the mean size is within the margin. Agreement between methods doesn't show that they're right.", "quantities": [{"quantity": "the free-energy barrier at 25 °C, in kJ/mol, as the largest rise from the separate reactants, their complex or an intermediate", "methods_and_checks": ["Each cluster is a free molecule, whose name gives the bond that breaks after a dash, or as atoms 1 and 2 of its SMILES, and one step's rate isn't a film's etch rate. The functionals' values are def2-TZVPD single points by PySCF 2.15.1, in SMD water unless another continuum is named, on B3LYP-D4's structures, which a learned potential proposed, and with B3LYP-D4's vibrations. Any CCSD(T) is Psi4 1.11's DLPNO, with MP2's correction to the basis limit and ωB97M-V's solvation. The separate reactants are the cluster alone, and the etchant with its waters, each at 1 mol/L but for water, which is pure. Every method's barrier is along the path whose top is the lowest found by ωB97M-V, though it may start from a minimum beside that path, and every method's highest free energy is on that same path, which needn't be the lowest by the other methods. These calculations missed their check against measurements. ωB97M-V's barriers are 13 kJ/mol (17%) off on average for molecules in water, and order 49 of 53 clearly different pairs rightly, but its differences are about as far off as the measured ones are large. Against films' etch rates it's 27 kJ/mol (30%) off for Si, Ge and their compounds, and 44 (54%) too low for metals' oxides. It orders only 24 of 35 clear pairs of films rightly, and wrongly makes nitride faster than silica in dilute HF, and Ge slower than Si in H₂O₂."], "members": [{"member": "Si(NH₂)₃–NH₂", "note": "Associative.", "ωB97M-V": 41.2, "PBE0-D3(BJ)": 43.9, "r²SCAN-D4": 42.2, "LC-ωPBE-D3(BJ)": 40.1, "CCSD(T)": 45.8}, {"member": "Si(NH₂)₂F–NH₂", "note": "Associative.", "ωB97M-V": 41.3, "PBE0-D3(BJ)": 45.8, "r²SCAN-D4": 43.6, "LC-ωPBE-D3(BJ)": 49.7, "ωB97M-V in C-PCM": 35.3}, {"member": "Si(NH₂)F₂–NH₂", "note": "Associative.", "ωB97M-V": 54.6, "PBE0-D3(BJ)": 57.8, "r²SCAN-D4": 56.5, "LC-ωPBE-D3(BJ)": 61.3, "ωB97M-V in C-PCM": 59.6}, {"member": "SiF₃–NH₂", "note": "Associative. Its record lists a doubt.", "ωB97M-V": 67.2, "PBE0-D3(BJ)": 67.2, "r²SCAN-D4": 65.6, "LC-ωPBE-D3(BJ)": 70.9, "ωB97M-V in C-PCM": 67.4}]}, {"quantity": "the path's highest free energy above the separate reactants at 25 °C, in kJ/mol", "methods_and_checks": ["Each cluster is a free molecule, whose name gives the bond that breaks after a dash, or as atoms 1 and 2 of its SMILES, and one step's rate isn't a film's etch rate. The functionals' values are def2-TZVPD single points by PySCF 2.15.1, in SMD water unless another continuum is named, on B3LYP-D4's structures, which a learned potential proposed, and with B3LYP-D4's vibrations. Any CCSD(T) is Psi4 1.11's DLPNO, with MP2's correction to the basis limit and ωB97M-V's solvation. The separate reactants are the cluster alone, and the etchant with its waters, each at 1 mol/L but for water, which is pure. Every method's barrier is along the path whose top is the lowest found by ωB97M-V, though it may start from a minimum beside that path, and every method's highest free energy is on that same path, which needn't be the lowest by the other methods. These calculations missed their check against measurements. ωB97M-V's barriers are 13 kJ/mol (17%) off on average for molecules in water, and order 49 of 53 clearly different pairs rightly, but its differences are about as far off as the measured ones are large. Against films' etch rates it's 27 kJ/mol (30%) off for Si, Ge and their compounds, and 44 (54%) too low for metals' oxides. It orders only 24 of 35 clear pairs of films rightly, and wrongly makes nitride faster than silica in dilute HF, and Ge slower than Si in H₂O₂."], "members": [{"member": "Si(NH₂)₃–NH₂", "ωB97M-V": 2.7, "PBE0-D3(BJ)": -4.7, "r²SCAN-D4": -5.8, "LC-ωPBE-D3(BJ)": -2.1, "CCSD(T)": 8.0, "ωB97M-V in C-PCM": 14.3}, {"member": "Si(NH₂)₂F–NH₂", "ωB97M-V": 12.0, "PBE0-D3(BJ)": 4.8, "r²SCAN-D4": 2.6, "LC-ωPBE-D3(BJ)": 10.1, "ωB97M-V in C-PCM": 12.5}, {"member": "Si(NH₂)F₂–NH₂", "ωB97M-V": 28.4, "PBE0-D3(BJ)": 19.7, "r²SCAN-D4": 12.5, "LC-ωPBE-D3(BJ)": 25.9, "ωB97M-V in C-PCM": 32.2}, {"member": "SiF₃–NH₂", "ωB97M-V": 31.2, "PBE0-D3(BJ)": 27.2, "r²SCAN-D4": 23.9, "LC-ωPBE-D3(BJ)": 31.4, "ωB97M-V in C-PCM": 32.8}], "agreement": {"margin": 4.0, "all methods": {"on_each_member's_sign": {"agree": 2, "disagree": 1, "too_close_to_tell": 1}, "on_each_pair's_order": {"agree": 4, "disagree": 0, "too_close_to_tell": 2}}, "PBE0-D3(BJ) against ωB97M-V": {"on_each_member's_sign": {"agree": 3, "disagree": 0, "too_close_to_tell": 1}, "on_each_pair's_order": {"agree": 5, "disagree": 0, "too_close_to_tell": 1}, "mean_difference": -6.83, "mean_absolute_difference_as_percent_of_the_mean_size": 36.7, "mean_absolute_difference_in_changes_between_members_as_percent_of_their_mean_size": 14.0}, "r²SCAN-D4 against ωB97M-V": {"on_each_member's_sign": {"agree": 2, "disagree": 0, "too_close_to_tell": 2}, "on_each_pair's_order": {"agree": 5, "disagree": 0, "too_close_to_tell": 1}, "mean_difference": -10.3, "mean_absolute_difference_as_percent_of_the_mean_size": 55.3, "mean_absolute_difference_in_changes_between_members_as_percent_of_their_mean_size": 26.2}, "LC-ωPBE-D3(BJ) against ωB97M-V": {"on_each_member's_sign": {"agree": 3, "disagree": 0, "too_close_to_tell": 1}, "on_each_pair's_order": {"agree": 5, "disagree": 0, "too_close_to_tell": 1}, "mean_difference": -2.25, "mean_absolute_difference_as_percent_of_the_mean_size": 12.7, "mean_absolute_difference_in_changes_between_members_as_percent_of_their_mean_size": 15.3}, "ωB97M-V in C-PCM against ωB97M-V": {"on_each_member's_sign": {"agree": 3, "disagree": 0, "too_close_to_tell": 1}, "on_each_pair's_order": {"agree": 4, "disagree": 0, "too_close_to_tell": 2}, "mean_difference": 4.38, "mean_absolute_difference_as_percent_of_the_mean_size": 23.6, "mean_absolute_difference_in_changes_between_members_as_percent_of_their_mean_size": 34.8}}}, {"quantity": "the free energy of the whole reaction with the neutral reagent, between separate molecules with no explicit water at 25 °C, in kJ/mol", "methods_and_checks": ["Each cluster is a free molecule, whose name gives the bond that breaks after a dash, or as atoms 1 and 2 of its SMILES, and one step's rate isn't a film's etch rate. The functionals' values are def2-TZVPD single points by PySCF 2.15.1, in SMD water unless another continuum is named, on B3LYP-D4's structures, which a learned potential proposed, and with B3LYP-D4's vibrations. Any CCSD(T) is Psi4 1.11's DLPNO, with MP2's correction to the basis limit and ωB97M-V's solvation. The separate reactants are the cluster alone, and the etchant with its waters, each at 1 mol/L but for water, which is pure.", "Against eight measured equilibria, ωB97M-V's net reactions are 28 kJ/mol (109%) too favourable for the four in which HF replaces a borate's OH, and 6 (47%) off on average for the rest."], "members": [{"member": "Si(NH₂)₃–NH₂", "note": "The form of N[Si](N)(N)OP(=O)(O)O that is used has NH₃(Si) and O(P) in place of the named form's NH₂(Si) and OH(P), since none was found that is clearly lower by ωB97M-V.", "ωB97M-V": -85.9, "PBE0-D3(BJ)": -88.6, "r²SCAN-D4": -91.3, "LC-ωPBE-D3(BJ)": -91.4, "CCSD(T)": -85.3, "ωB97M-V in C-PCM": -76.3}, {"member": "Si(NH₂)₂F–NH₂", "note": "The form of N[Si](N)(F)OP(=O)(O)O that is used has NH₃(Si) and O(P) in place of the named form's NH₂(Si) and OH(P), since none was found that is clearly lower by ωB97M-V.", "ωB97M-V": -47.9, "PBE0-D3(BJ)": -51.2, "r²SCAN-D4": -55.9, "LC-ωPBE-D3(BJ)": -50.5, "CCSD(T)": -50.5, "ωB97M-V in C-PCM": -42.9}, {"member": "Si(NH₂)F₂–NH₂", "ωB97M-V": -24.5, "PBE0-D3(BJ)": -23.0, "r²SCAN-D4": -26.8, "LC-ωPBE-D3(BJ)": -22.9, "CCSD(T)": -27.3, "ωB97M-V in C-PCM": -29.1}, {"member": "SiF₃–NH₂", "ωB97M-V": -6.7, "PBE0-D3(BJ)": -5.2, "r²SCAN-D4": -9.7, "LC-ωPBE-D3(BJ)": -4.1, "CCSD(T)": -10.6, "ωB97M-V in C-PCM": -12.3}], "agreement": {"margin": 4.0, "all methods": {"on_each_member's_sign": {"agree": 4, "disagree": 0}, "on_each_pair's_order": {"agree": 6, "disagree": 0}}, "PBE0-D3(BJ) against ωB97M-V": {"on_each_member's_sign": {"agree": 4, "disagree": 0}, "on_each_pair's_order": {"agree": 6, "disagree": 0}, "mean_difference": -0.75, "mean_absolute_difference_as_percent_of_the_mean_size": 5.5, "mean_absolute_difference_in_changes_between_members_as_percent_of_their_mean_size": 7.1}, "r²SCAN-D4 against ωB97M-V": {"on_each_member's_sign": {"agree": 4, "disagree": 0}, "on_each_pair's_order": {"agree": 6, "disagree": 0}, "mean_difference": -4.67, "mean_absolute_difference_as_percent_of_the_mean_size": 11.3, "mean_absolute_difference_in_changes_between_members_as_percent_of_their_mean_size": 7.5}, "LC-ωPBE-D3(BJ) against ωB97M-V": {"on_each_member's_sign": {"agree": 4, "disagree": 0}, "on_each_pair's_order": {"agree": 6, "disagree": 0}, "mean_difference": -0.975, "mean_absolute_difference_as_percent_of_the_mean_size": 7.5, "mean_absolute_difference_in_changes_between_members_as_percent_of_their_mean_size": 10.9}, "CCSD(T) against ωB97M-V": {"on_each_member's_sign": {"agree": 4, "disagree": 0}, "on_each_pair's_order": {"agree": 6, "disagree": 0}, "mean_difference": -2.17, "mean_absolute_difference_as_percent_of_the_mean_size": 6.0, "mean_absolute_difference_in_changes_between_members_as_percent_of_their_mean_size": 5.2}, "ωB97M-V in C-PCM against ωB97M-V": {"on_each_member's_sign": {"agree": 4, "disagree": 0}, "on_each_pair's_order": {"agree": 6, "disagree": 0}, "mean_difference": 1.1, "mean_absolute_difference_as_percent_of_the_mean_size": 15.0, "mean_absolute_difference_in_changes_between_members_as_percent_of_their_mean_size": 21.1}}}]}